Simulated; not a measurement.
{"formula": "CoCrWO6", "space_group": "P4_2nm", "property": "altermagnetism and spin splitting", "method": {"name": "r²SCAN+U (U = 2.3 eV on Co, 1 eV on Cr and 3 eV on W)", "program": "dft", "known_error": "Its classing of a given order agreed with a second analysis for all 137 antiferromagnets in our tests, and r²SCAN overstated the largest splitting by 40% in the one metal that we set against photoemission (Yang et al., arXiv:2405.12575)."}, "notes": ["The remaining notes are on the crystal's structure and ground state.", "In our tests on oxides, the gap in r²SCAN with a U missed measured ones by 0.5 eV on average, and was about as often too wide as too narrow.", "r²SCAN+U can choose the wrong magnetic order, or give one to a crystal that really has none."], "caution": "Some of these results are doubtful; see the notes after them.", "structure": {"cell": {"a": 4.535, "c": 8.787}, "sites": [["Co", "2a", 0, 0, 0], ["Cr", "2a", 0, 0, 0.3312], ["W", "2a", 0, 0, 0.6637], ["O", "4c", 0.1922, 0.1922, 0.8307], ["O", "4c", 0.1971, 0.1971, 0.1628], ["O", "4c", 0.2006, 0.2006, 0.5061]], "relaxed_in": "r²SCAN+U (U = 2.3 eV on Co, 1 eV on Cr and 3 eV on W)", "starting_structure": "a calculated one from the Alexandria database"}, "values": {"is_altermagnet": true, "largest_spin_moment_within_a_sphere_μB": 2.36, "wave_type": "d", "mean_splitting_in_the_top_1_eV_of_filled_states_eV": 0.081, "mean_splitting_in_the_bottom_1_eV_of_empty_states_eV": 0.053, "largest_splitting_in_those_filled_states_eV": 0.278, "is_clearly_below_other_sorts_of_order": false, "best_other_order_less_best_altermagnet_meV_per_magnetic_atom": -5.8}, "ground_state": {"method": "r²SCAN+U", "program": "dft", "energy_above_hull_meV_per_atom": 50, "magnetic_order": "antiferromagnetic"}, "notes_on_the_results": {"notes": ["These values belong to the calculated collinear order, which may well not be the real one, and another order would have others. With no atom moved, an order that alternates from cell to cell lies 5.8 meV per Cr lower than the order that the search found.", "In the calculated order, spins are parallel out to 4.53 Å, and opposed in all of the Cr–Cr pairs at 5.44 Å and in none at 6.41 Å. The real crystal's pattern can be another.", "It is an altermagnet, of d-wave type. No translation or inversion takes one spin's atoms to the other's, but a fourfold screw rotation does. So the two spins' bands are split, with a sign that changes across two surfaces through Γ. Of the orders that were searched, the best that isn't an altermagnet lies within 0.5 meV per Cr of it, which is too close to rank. That compares the best order of each sort on the structure and k-points of the search's rougher runs, and so leaves out what each gains by relaxing. An order that alternates from cell to cell is no altermagnet. For each of the 5 distinct ways to double the cell, the one that is most like this order was also run, with no atom moved from this order's own relaxed structure. The lowest of those, which alternates across the (100) planes, lies 5.8 meV per Cr lower. The energy that is given for the best other order counts the lowest of the doubled cells too.", "The splittings leave out spin–orbit coupling, and are between each band and the same band of the other spin at its k-point. A mean splitting is over a mesh of 1,009 k-points that is skewed to keep off the planes where symmetry allows no splitting. The largest splitting found in the top 1 eV of the filled states is 0.28 eV, between −0.36 and −0.09 eV from the valence top, at a point near k = (0.24, 0.23, 0.03). Bands are paired in order of energy, which understates a splitting where they cross. Here k is in the reciprocal axes of the conventional cell."]}, "run_times": {"this_property": ["r²SCAN+U single point with band energies (18 atoms, 192 k-points, bands at 504 k-points, spin-polarised): 1.9 min on 16 vCPUs (AMD EPYC).", "r²SCAN+U single point, 6 runs (spin-polarised): from 22 s (18 atoms, 128 k-points) to 49 s (36 atoms, 64 k-points) on 16 vCPUs (AMD EPYC), summing to 3.4 min.", "Together these used 84 vCPU-minutes."]}}